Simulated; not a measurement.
{"formula": "Y3AgGa3Ge2", "space_group": "P-62m", "property": "Bader charges", "method": {"name": "r²SCAN, with Bader's analysis of the density", "program": "our DFT code", "known_error": "In our tests on over 100 crystals, our DFT code's and VASP's mean charges of an element differed by 0.01 e in the median, and by about 0.3 e at most, in perchlorates, where our DFT code's match a calculation with all the electrons."}, "notes": ["A Bader charge is not an oxidation state: in a salt it's usually smaller, and in an alloy it also counts how the atoms share the space.", "Our own script averages the atoms' charges, and gives any maximum of the density on a bond between two like atoms of a non-metal or metalloid to those atoms.", "Electrons between the atoms, as in an electride, count as an atom's unless the density has a maximum there."], "values": {"mean_charges_e": {"Y": 1.6, "Ag": -0.84, "Ga": -0.32, "Ge": -1.49}, "mean_basin_volumes_Å3": {"Y": 16.3, "Ag": 21.3, "Ga": 20.2, "Ge": 26.5}}, "structure": {"cell": {"a": 7.078, "c": 4.234}, "sites": [["Y", "3f", 0.4108, 0, 0], ["Ag", "1a", 0, 0, 0], ["Ga", "3g", 0.7559, 0, 0.5], ["Ge", "2d", "1/3", "2/3", 0.5]], "relaxed_in": "r²SCAN", "starting_structure": "a calculated one from the Alexandria database"}, "ground_state": {"method": "r²SCAN", "program": "our DFT code", "energy_above_hull_meV_per_atom": 80, "magnetic_order": "none"}, "run_times": {"this_property": ["Our DFT code, r²SCAN single point with Bader charges (9 atoms, 588 k-points): 28 s on 4 vCPUs (AMD EPYC)."]}}